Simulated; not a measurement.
{"formula": "AgGaS2", "space_group": "I-42d", "property": "effective masses", "method": {"name": "r²SCAN without spin–orbit coupling or phonons, as the bare bands' conductivity masses, averaged over each edge's carriers at 300 K", "program": "The DFT code and BoltzTraP2 26.3.1", "known_error": "In our tests against HSE06 with spin–orbit coupling, r²SCAN's mean masses were 8% off for the electrons of 12 semiconductors and 13% off for the holes of nine, which were mostly too light."}, "notes": ["A carrier's mass is the harmonic mean over directions.", "The distance to the next band is the least at one k-point, among the states within 0.1 eV of the edge.", "The remaining notes are on the crystal's structure and ground state.", "r²SCAN puts Cu's and Ag's filled d levels too high, so such a compound's gap is typically 0.6 to 1.1 eV too narrow, and can close."], "structure": {"cell": {"a": 5.758, "c": 10.384}, "sites": [["Ag", "4a", 0, 0, 0], ["Ga", "4b", 0, 0, 0.5], ["S", "8d", 0.2894, 0.25, 0.125]], "relaxed_in": "r²SCAN", "starting_structure": "a measured one from the Crystallography Open Database"}, "values": {"electron_mass_mₑ": 0.19, "electron_masses_by_direction_mₑ": {"in the ab plane": 0.2, "along c": 0.18}, "electron_density_of_states_mass_mₑ": 0.18, "effective_density_of_conduction_states_at_300_K_per_cm3": 2e+18, "conduction_bottom_at": "Γ", "distance_to_the_next_conduction_band_eV": 1.49, "hole_mass_mₑ": 1.0, "hole_masses_by_direction_mₑ": {"in the ab plane": 1.3, "along c": 0.71}, "hole_density_of_states_mass_mₑ": 1.2, "effective_density_of_valence_states_at_300_K_per_cm3": 3.3e+19, "valence_top_at": "Γ", "distance_to_the_next_valence_band_eV": 0.22}, "ground_state": {"method": "r²SCAN", "program": "dft", "energy_above_hull_meV_per_atom": 0, "magnetic_order": "none"}, "run_times": {"this_property": ["r²SCAN single point with band energies, 3 runs (8 atoms, 75 k-points): from 7 s (bands at 38 k-points) to 26 s (bands at 150 k-points) on 4 vCPUs (AMD EPYC), summing to 49 s.", "r²SCAN single point with band energies, 3 runs (8 atoms, 75 k-points): from 14 s (bands at 320 k-points) to 16 s (bands at 250 k-points) on 16 vCPUs (AMD EPYC), summing to 44 s.", "BoltzTraP2, band interpolation and Boltzmann transport (8 atoms, 4 bands, 494 irreducible k-points): 14 s on 4 vCPUs (Intel Xeon).", "Together these used 16 vCPU-minutes."]}}